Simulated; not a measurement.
{"formula": "NaLiY2Te4", "space_group": "P2/m", "property": "Bader charges", "method": {"name": "r²SCAN+rVV10, with Bader's analysis of the density", "program": "our DFT code", "known_error": "In our tests on over 100 crystals, our DFT code's and VASP's mean charges of an element differed by 0.01 e in the median, and by about 0.3 e at most, in perchlorates, where our DFT code's match a calculation with all the electrons."}, "notes": ["A Bader charge is not an oxidation state: in a salt it's usually smaller, and in an alloy it also counts how the atoms share the space.", "Our own script averages the atoms' charges, and gives any maximum of the density on a bond between two like atoms of a non-metal or metalloid to those atoms.", "The values leave out spin–orbit coupling.", "The remaining notes are on the crystal's structure and ground state.", "The gap in r²SCAN+rVV10 is typically 20 to 30% too narrow, by our tests.", "With spin–orbit coupling a gap in r²SCAN+rVV10 is usually too narrow, so it needn't be nearer the real one than the gap without."], "values": {"mean_charges_e": {"Na": 0.85, "Li": 0.91, "Y": 1.87, "Te": -1.38}, "mean_basin_volumes_Å3": {"Na": 9.5, "Li": 4.5, "Y": 16.3, "Te": 48.0}}, "structure": {"cell": {"a": 7.563, "b": 4.369, "c": 7.652, "beta": 109.25}, "sites": [["Na", "1a", 0, 0, 0], ["Li", "1e", 0.5, 0.5, 0], ["Y", "1f", 0, 0.5, 0.5], ["Y", "1g", 0.5, 0, 0.5], ["Te", "2m", 0.2522, 0, 0.7463], ["Te", "2n", 0.2556, 0.5, 0.2566]], "relaxed_in": "r²SCAN+rVV10", "starting_structure": "a calculated one from the Alexandria database"}, "ground_state": {"method": "r²SCAN+rVV10", "program": "our DFT code", "energy_above_hull_meV_per_atom": 7, "magnetic_order": "none"}, "run_times": {"this_property": ["Our DFT code, r²SCAN+rVV10 single point with Bader charges (8 atoms, 144 k-points): 22 s on 4 vCPUs (Intel Xeon)."]}}